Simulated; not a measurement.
{"formula": "Ti4NiAl11", "space_group": "P4mm", "property": "plasma frequency and Fermi velocity", "method": {"name": "r²SCAN", "program": "The DFT code and BoltzTraP2 26.3.1", "known_error": "In our tests on 28 metals, its plasma frequencies missed the measured ones by 13% in the median and were mostly too high, most of all in the magnets Fe and FeSn, at 1.7 and 2.6 times the measured."}, "notes": ["BoltzTraP2 interpolated the bands from 338 irreducible k-points. The sums over the Fermi surface are at 300 K, without spin–orbit coupling. The plasma frequency is Drude's, unscreened. All electrons are taken to have one mean free path λ, which isn't calculated. Correlations that make electrons heavier are left out.", "These are the figures of the magnetic order that is given, and can change much with that order.", "The remaining notes are on the crystal's structure and ground state.", "r²SCAN can give a metal moments that are too large, or that the real one lacks, and can choose the wrong order."], "caution": "The crystal's structure or ground state is in some doubt; see the notes after the results.", "values": {"plasma_frequency_eV": 2.52, "rms_fermi_velocity_1e5_m_per_s": 3.46, "resistivity_times_mean_free_path_1e-16_ohm_m2": 28.6, "lowest_plasma_frequency_eV": 1.0, "highest_plasma_frequency_eV": 3.0, "resistivity_times_mean_free_path_along_best_axis_1e-16_ohm_m2": 20.3, "resistivity_times_mean_free_path_along_worst_axis_1e-16_ohm_m2": 160}, "structure": {"cell": {"a": 3.879, "c": 16.181}, "sites": [["Ti", "1a", 0, 0, 0], ["Ti", "1a", 0, 0, 0.2404], ["Ti", "1b", 0.5, 0.5, 0.4984], ["Ti", "1b", 0.5, 0.5, 0.7315], ["Ni", "1a", 0, 0, 0.4951], ["Al", "1a", 0, 0, 0.7396], ["Al", "1b", 0.5, 0.5, 0.2534], ["Al", "1b", 0.5, 0.5, 0.9939], ["Al", "2c", 0.5, 0, 0.1213], ["Al", "2c", 0.5, 0, 0.3793], ["Al", "2c", 0.5, 0, 0.6095], ["Al", "2c", 0.5, 0, 0.8659]], "relaxed_in": "r²SCAN", "starting_structure": "a calculated one from the Materials Project"}, "ground_state": {"method": "r²SCAN", "program": "dft", "energy_above_hull_meV_per_atom": 58, "magnetic_order": "antiferromagnetic", "kind_of_order_is_decided_in_this_method": false}, "notes_on_the_results": {"notes": ["The plasma frequency is 3.00 eV in the ab plane and 1.00 along c, with a root mean square of 2.52. On their own k-mesh, these sums have 0.31 states per eV and atom at the Fermi level.", "The resistivity times λ is 20.3 × 10⁻¹⁶ Ω m² in the ab plane and 160 along c, with a harmonic mean of 28.6.", "The remaining notes are on the crystal's structure and ground state.", "The magnetic order is undecided, since the lowest states are too close to rank with confidence."]}, "run_times": {"this_property": ["r²SCAN single point with band energies, 7 runs (32 atoms, 196 k-points, spin-polarised): from 44 s (bands at 28 k-points) to 6.0 min (bands at 320 k-points) on 16 vCPUs, summing to 22 min.", "BoltzTraP2, band interpolation and Boltzmann transport, 4 runs (32 atoms): from 4 s (32 bands, 28 irreducible k-points) to 8 s (34 bands, 338 irreducible k-points) on 4 vCPUs (AMD EPYC), summing to 21 s.", "Together these used 6.0 vCPU-hours."]}}